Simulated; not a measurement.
{"formula": "YCo3B2", "space_group": "P6/mmm", "property": "relaxed structure and ground state", "method": {"name": "LAK", "program": "VASP 6.6.1", "in_general": "The crystal is relaxed with density functional theory in VASP, a plane-wave PAW code, using LAK, a meta-GGA functional, with spin. DFT starts from a learned potential's guess (PET-MAD or PET-OMat) where that lies near the starting structure, and from the starting structure too where the guess goes far. A few collinear magnetic orders are tried wherever a moment survives, and the relaxation keeps the starting symmetry unless such an order lowers it. All this is at 0 K, for perfectly ordered crystals, without zero-point energy, spin–orbit coupling, a Hubbard U or long-range dispersion forces. VASP gives the energies, forces and stresses, and our own optimiser moves the atoms and the cell, with the stress corrected for the finite cutoff."}, "caution": "Some of these results are doubtful; see the notes after them.", "values": {"volume_Å3_per_atom": 11.3, "density_g_per_cm3": 7.04, "formation_energy_eV_per_atom": -0.197, "band_gap_eV": 0.0, "magnetic_order": "antiferromagnetic", "net_spin_moment_μB_per_formula_unit": 0.0, "largest_atomic_spin_moment_μB": 1.01}, "structure": {"cell": {"a": 5.115, "c": 2.992}, "sites": [["Y", "1a", 0, 0, 0], ["Co", "3g", 0.5, 0, 0.5], ["B", "2c", "1/3", "2/3", 0]], "relaxed_in": "LAK", "starting_structure": "a measured one from the Crystallography Open Database", "before_relaxation": {"space_group": "P6/mmm", "cell": {"a": 5.051, "c": 3.035}, "sites": [["Y", "1a", 0, 0, 0], ["Co", "3g", 0.5, 0, 0.5], ["B", "2c", "1/3", "2/3", 0]]}}, "measured": ["Measured at an unlisted temperature: a = 5.051 Å and c = 3.035 Å (Ido et al., Journal of Applied Physics, 1994; COD 1510628). The relaxed volume is 1.1% larger."], "notes_on_the_results": {"notes": ["Relaxed YCo₃B₂: space group P6/mmm, 6 atoms in the primitive cell, 11.30 Å³ per atom, 7.04 g/cm³", "Neighbours: Y has 6 B at 2.95 Å, 12 Co at 2.96 Å and 2 Y at 2.99 Å. Co has 4 B at 2.10 Å, 4 Co at 2.56 Å and 4 Y at 2.96 Å. B has 6 Co at 2.10 Å and 3 Y at 2.95 Å [BCo₆Y₃ tricapped trigonal prism].", "Formation energy: −0.197 eV per atom, from hcp Y (space group P6_3/mmc, ferromagnetic in LAK, unlike the real metal), ferromagnetic fcc Co (space group Fm-3m; LAK puts this form 66 meV per atom lower than hcp Co) and α-rhombohedral B (space group R-3m).", "Magnetism: undecided, since the lowest states are too close to rank with confidence. One has a net moment of 1.0 μB per formula unit, and the results here are for another, which is antiferromagnetic, with no net moment. Spins are opposed in 2/3 of the Co–Co pairs at 2.56 Å and in none at 2.99 Å. The spins form (110) layers 1.3 Å apart, two up and two down. The moments within atomic spheres, whose radii are about 0.4 of each atom's shortest bond and so grow with it, are Y ±0.04; Co ±1.01 and ±0.90 μB.", "This is the lowest state found from nine collinear starts. On the structure relaxed from parallel spins, rougher runs with fewer k-points give the states these energies in meV per Co, by the share of Co–Co pairs that are opposed: this order (2/3 at 2.54 Å, none at 2.99 Å and 1/3 at 4.40 Å), −48; 2/3 at 2.54 Å, none at 2.99 Å and 2/3 at 4.40 Å, −40; 1/3 at 2.54 Å, none at 2.99 Å and 2/3 at 4.40 Å, −21; parallel (0.6 μB on Co), 0. With each relaxed and with the full k-points, this state lies 53 meV per Co below parallel spins. The list leaves out further states, from +53 up.", "By our own fit to the orders' energies, the Co–Co pairs at 2.54 Å favour opposed spins, yet this order has 1/3 of them parallel. So a non-collinear order, which this search leaves out, is likely to be lower.", "Band gap (LAK): none, so it is a metal. The density of states at the Fermi level, averaged over about 0.1 eV, is 0.36 per eV per atom."]}, "run_times": {"this_calculation": ["VASP, LAK single point, 9 runs: from 70 s (6 atoms, 539 k-points, light settings) to 8.3 min (12 atoms, 294 k-points, spin-polarised, light settings) on 4 vCPUs (AMD EPYC), summing to 32 min.", "VASP, LAK single point, 8 runs (spin-polarised): from 3.9 min (12 atoms, 264 k-points, light settings) to 19 min (12 atoms, 288 k-points, light settings) on 16 vCPUs, summing to 70 min.", "The learned potential PET-OMat, finite-difference Hessian to precondition DFT's relaxation, 7 runs: from 8 s to 11 s (both of those: 6 atoms) on 4 vCPUs, summing to 62 s.", "VASP, LAK relaxation, 7 runs (spin-polarised): from 6.0 min (6 atoms, 832 k-points, 3 steps) to 23 min (12 atoms, 150 k-points, 5 steps) on 16 vCPUs, summing to 93 min.", "VASP, LAK single point with band energies (12 atoms, 416 k-points, bands at 168 k-points, spin-polarised): 30 min on 16 vCPUs (AMD EPYC).", "Together these used 54 vCPU-hours."]}}